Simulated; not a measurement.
{"material": "amorphous B₀.₅Ti₀.₅O₁.₅N₀.₁₇ on 4H-SiC", "family": "amorphous insulators on GaN and silicon carbide", "design": {"channel": "4H-SiC", "host": "B", "guest": "Ti", "share": 0.5, "nitrogen": 0.1}, "what": "one periodic stack of amorphous B₀.₅Ti₀.₅O₁.₅N₀.₁₇ and 4H-SiC(0001), with two interfaces", "formula": "Ti20B20C120H24N8O70Si120", "method": "Quenched from the melt with the learned potential PET-MAD, and partly relaxed in r²SCAN with the channel's inner planes held. The barriers use this stack's line-up, HSE06 edges for the channel, and dielectric-dependent PBE0 edges for the vibrating glass. The channel is two mirrored halves, whose backs are capped with hydrogen and face each other across a gap.", "check_against_measurements": {"summary": "Barriers for holes were compared with 18 photoemission values from three groups, mostly of simple oxides on GaN. A change of insulator within one group's values was 0.63 eV off, against 1.03 eV for predicting no change, but among the metal oxides alone it was hardly better than predicting no change. Barriers for electrons failed the same check (1.6 eV off, no better than no change), and oxynitrides, the interface's own dipole and the other properties are unchecked.", "properties": {"barrier for holes": {"bar": "missed, with an error in a change of 0.63 eV, where 0.5 was allowed and predicting no change gives 1.03", "least_change_taken_as_resolved": "0.65 eV"}}, "failed": {"barrier for electrons": "an error in a change of 1.63 eV, against a bar of 0.50 and 1.60 for predicting no change"}}, "known_limit": "Against 12 measured cases on GaN and SiC, ten of this method's conduction edges were within about 0.8 eV, as often high as low. MgO's was about 3 eV too low, and that of an oxide of Al and Ti 1.5 eV too high. So a change in the barrier for electrons between insulators was no better than predicting none.", "caveats": ["By our own rule, a cell is partly crystallised if its cations' strongest Bragg peak is over half a perfect crystal's. Glassy ones have 0.15 to 0.4 of it, and some lie between.", "The hybrid's gaps of these glasses can miss those of real films by about 2 eV either way. Silica's is 9.9 eV against a measured 8.9 (Afanas'ev and Stesmans, 2000), and MgO's barriers on GaN are 2.3 eV for holes and 0.1 for electrons, against a measured 1.2 and 2.8 (Supardan and colleagues, 2019)."], "quench_ps": 13.8, "partly_crystallised": false, "strongest_bragg_peak_of_the_cations": 0.146, "barriers_ev": {"electrons": 0.179, "holes": 1.755}, "r2scan_gap_at_one_k_point_ev": 1.552, "largest_force_left_ev_angstrom": 0.108, "structure_from_learned_potential": {"lattice_angstrom": [[9.228, 5.328, 0.0], [-9.228, 5.328, 0.0], [0.0, 0.0, 44.826]], "sites_fractional": [["Si", 0.003, 0.5035, 0.6115], ["Si", 0.1664, 0.8382, 0.614], ["Si", 0.9953, 0.9959, 0.6133], ["Si", 0.1698, 0.3366, 0.6113], ["Si", 0.3393, 0.6748, 0.6122], ["Si", 0.3309, 0.1646, 0.6128], ["Si", 0.5047, 0.5021, 0.6103], ["Si", 0.6675, 0.8381, 0.6089], ["Si", 0.5023, 0.003, 0.6111], ["Si", 0.6627, 0.3319, 0.6097], ["Si", 0.8307, 0.6672, 0.6083], ["Si", 0.8328, 0.1732, 0.6116], ["C", 0.1698, 0.672, 0.5988], ["C", 0.3337, 0.0007, 0.5982], ["C", 0.1638, 0.1645, 0.5987], ["C", 0.3373, 0.5051, 0.5982], ["C", 0.5014, 0.8375, 0.5963], ["C", 0.4958, 0.3319, 0.5971], ["C", 0.666, 0.6697, 0.5955], ["C", 0.8359, 0.0057, 0.5979], ["C", 0.6663, 0.1681, 0.5963], ["C", 0.833, 0.4999, 0.5972], ["C", 0.9996, 0.8337, 0.5975], ["C", 0.0023, 0.3364, 0.5976], ["Si", 0.1675, 0.6682, 0.556], ["Si", 0.3332, 1.0, 0.5558], ["Si", 0.1658, 0.1657, 0.5559], ["Si", 0.3341, 0.5012, 0.5555], ["Si", 0.4998, 0.834, 0.5547], ["Si", 0.4985, 0.3323, 0.5551], ["Si", 0.6661, 0.6671, 0.5542], ["Si", 0.8345, 0.0015, 0.5554], ["Si", 0.6663, 0.1665, 0.5548], ["Si", 0.8335, 0.4997, 0.555], ["Si", 0.0006, 0.8339, 0.5554], ["Si", 0.0003, 0.3337, 0.5554], ["C", 0.1667, 0.5, 0.5413], ["C", 0.3333, 0.8333, 0.5413], ["C", 0.1667, 1.0, 0.5413], ["C", 0.3333, 0.3333, 0.5413], ["C", 0.5, 0.6667, 0.5413], ["C", 0.5, 0.1667, 0.5413], ["C", 0.6667, 0.5, 0.5413], ["C", 0.8333, 0.8333, 0.5413], ["C", 0.6667, 1.0, 0.5413], ["C", 0.8333, 0.3333, 0.5413], ["C", 0.0, 0.6667, 0.5413], ["C", 0.0, 0.1667, 0.5413], ["Si", 0.1667, 0.5, 0.499], ["Si", 0.3333, 0.8333, 0.499], ["Si", 0.1667, 1.0, 0.499], ["Si", 0.3333, 0.3333, 0.499], ["Si", 0.5, 0.6667, 0.499], ["Si", 0.5, 0.1667, 0.499], ["Si", 0.6667, 0.5, 0.499], ["Si", 0.8333, 0.8333, 0.499], ["Si", 0.6667, 1.0, 0.499], ["Si", 0.8333, 0.3333, 0.499], ["Si", 0.0, 0.6667, 0.499], ["Si", 0.0, 0.1667, 0.499], ["C", 0.1667, 0.6667, 0.4849], ["C", 0.3333, 0.0, 0.4849], ["C", 0.1667, 0.1667, 0.4849], ["C", 0.3333, 0.5, 0.4849], ["C", 0.5, 0.8333, 0.4849], ["C", 0.5, 0.3333, 0.4849], ["C", 0.6667, 0.6667, 0.4849], ["C", 0.8333, 0.0, 0.4849], ["C", 0.6667, 0.1667, 0.4849], ["C", 0.8333, 0.5, 0.4849], ["C", 0.0, 0.8333, 0.4849], ["C", 0.0, 0.3333, 0.4849], ["Si", 0.1667, 0.6667, 0.4428], ["Si", 0.3333, 0.0, 0.4428], ["Si", 0.1667, 0.1667, 0.4428], ["Si", 0.3333, 0.5, 0.4428], ["Si", 0.5, 0.8333, 0.4428], ["Si", 0.5, 0.3333, 0.4428], ["Si", 0.6667, 0.6667, 0.4428], ["Si", 0.8333, 0.0, 0.4428], ["Si", 0.6667, 0.1667, 0.4428], ["Si", 0.8333, 0.5, 0.4428], ["Si", 0.0, 0.8333, 0.4428], ["Si", 0.0, 0.3333, 0.4428], ["C", 1.0, 0.5, 0.4289], ["C", 0.1667, 0.8333, 0.4289], ["C", 0.0, 0.0, 0.4289], ["C", 0.1667, 0.3333, 0.4289], ["C", 0.3333, 0.6667, 0.4289], ["C", 0.3333, 0.1667, 0.4289], ["C", 0.5, 0.5, 0.4289], ["C", 0.6667, 0.8333, 0.4289], ["C", 0.5, 1.0, 0.4289], ["C", 0.6667, 0.3333, 0.4289], ["C", 0.8333, 0.6667, 0.4289], ["C", 0.8333, 0.1667, 0.4289], ["Si", 1.0, 0.5, 0.3867], ["Si", 0.1667, 0.8333, 0.3867], ["Si", 0.0, 0.0, 0.3867], ["Si", 0.1667, 0.3333, 0.3867], ["Si", 0.3333, 0.6667, 0.3867], ["Si", 0.3333, 0.1667, 0.3867], ["Si", 0.5, 0.5, 0.3867], ["Si", 0.6667, 0.8333, 0.3867], ["Si", 0.5, 1.0, 0.3867], ["Si", 0.6667, 0.3333, 0.3867], ["Si", 0.8333, 0.6667, 0.3867], ["Si", 0.8333, 0.1667, 0.3867], ["C", 0.1667, 0.6667, 0.3726], ["C", 0.3333, 0.0, 0.3726], ["C", 0.1667, 0.1667, 0.3726], ["C", 0.3333, 0.5, 0.3726], ["C", 0.5, 0.8333, 0.3726], ["C", 0.5, 0.3333, 0.3726], ["C", 0.6667, 0.6667, 0.3726], ["C", 0.8333, 0.0, 0.3726], ["C", 0.6667, 0.1667, 0.3726], ["C", 0.8333, 0.5, 0.3726], ["C", 0.0, 0.8333, 0.3726], ["C", 0.0, 0.3333, 0.3726], ["H", 0.1667, 0.6667, 0.3487], ["H", 0.3333, 0.0, 0.3487], ["H", 0.1667, 0.1667, 0.3487], ["H", 0.3333, 0.5, 0.3487], ["H", 0.5, 0.8333, 0.3487], ["H", 0.5, 0.3333, 0.3487], ["H", 0.6667, 0.6667, 0.3487], ["H", 0.8333, 0.0, 0.3487], ["H", 0.6667, 0.1667, 0.3487], ["H", 0.8333, 0.5, 0.3487], ["H", 0.0, 0.8333, 0.3487], ["H", 0.0, 0.3333, 0.3487], ["Si", 0.9919, 0.5019, 0.9983], ["Si", 0.1605, 0.8376, 0.9981], ["Si", 0.998, 0.0019, 0.9987], ["Si", 0.1688, 0.3364, 0.0002], ["Si", 0.3311, 0.6692, 0.0001], ["Si", 0.3421, 0.1706, 0.9995], ["Si", 0.4978, 0.502, 0.0005], ["Si", 0.6651, 0.8353, 0.0003], ["Si", 0.4988, 0.0003, 0.0035], ["Si", 0.6644, 0.3354, 0.0015], ["Si", 0.8289, 0.6676, 0.0019], ["Si", 0.8313, 0.1673, 0.9992], ["C", 0.1622, 0.669, 0.0119], ["C", 0.3298, 0.9998, 0.0141], ["C", 0.1691, 0.1674, 0.0123], ["C", 0.332, 0.5034, 0.0142], ["C", 0.4983, 0.8327, 0.0153], ["C", 0.4992, 0.3368, 0.0151], ["C", 0.663, 0.6688, 0.0144], ["C", 0.8329, 0.0019, 0.0135], ["C", 0.6669, 0.1687, 0.0147], ["C", 0.8303, 0.501, 0.0152], ["C", 0.9969, 0.8362, 0.014], ["C", 0.9991, 0.3363, 0.0124], ["Si", 0.1655, 0.6671, 0.0553], ["Si", 0.3319, 0.9997, 0.0562], ["Si", 0.1672, 0.1665, 0.0555], ["Si", 0.3331, 0.5007, 0.0563], ["Si", 0.4998, 0.8327, 0.0568], ["Si", 0.4997, 0.334, 0.0566], ["Si", 0.6659, 0.667, 0.0564], ["Si", 0.8334, 0.0003, 0.0559], ["Si", 0.6674, 0.1673, 0.0566], ["Si", 0.8331, 0.5, 0.0566], ["Si", 0.9999, 0.8343, 0.0561], ["Si", 0.9997, 0.3341, 0.0555], ["C", 0.1667, 0.5, 0.0701], ["C", 0.3333, 0.8333, 0.0701], ["C", 0.1667, 1.0, 0.0701], ["C", 0.3333, 0.3333, 0.0701], ["C", 0.5, 0.6667, 0.0701], ["C", 0.5, 0.1667, 0.0701], ["C", 0.6667, 0.5, 0.0701], ["C", 0.8333, 0.8333, 0.0701], ["C", 0.6667, 1.0, 0.0701], ["C", 0.8333, 0.3333, 0.0701], ["C", 0.0, 0.6667, 0.0701], ["C", 0.0, 0.1667, 0.0701], ["Si", 0.1667, 0.5, 0.1123], ["Si", 0.3333, 0.8333, 0.1123], ["Si", 0.1667, 1.0, 0.1123], ["Si", 0.3333, 0.3333, 0.1123], ["Si", 0.5, 0.6667, 0.1123], ["Si", 0.5, 0.1667, 0.1123], ["Si", 0.6667, 0.5, 0.1123], ["Si", 0.8333, 0.8333, 0.1123], ["Si", 0.6667, 1.0, 0.1123], ["Si", 0.8333, 0.3333, 0.1123], ["Si", 0.0, 0.6667, 0.1123], ["Si", 0.0, 0.1667, 0.1123], ["C", 0.1667, 0.6667, 0.1264], ["C", 0.3333, 0.0, 0.1264], ["C", 0.1667, 0.1667, 0.1264], ["C", 0.3333, 0.5, 0.1264], ["C", 0.5, 0.8333, 0.1264], ["C", 0.5, 0.3333, 0.1264], ["C", 0.6667, 0.6667, 0.1264], ["C", 0.8333, 0.0, 0.1264], ["C", 0.6667, 0.1667, 0.1264], ["C", 0.8333, 0.5, 0.1264], ["C", 0.0, 0.8333, 0.1264], ["C", 0.0, 0.3333, 0.1264], ["Si", 0.1667, 0.6667, 0.1685], ["Si", 0.3333, 0.0, 0.1685], ["Si", 0.1667, 0.1667, 0.1685], ["Si", 0.3333, 0.5, 0.1685], ["Si", 0.5, 0.8333, 0.1685], ["Si", 0.5, 0.3333, 0.1685], ["Si", 0.6667, 0.6667, 0.1685], ["Si", 0.8333, 0.0, 0.1685], ["Si", 0.6667, 0.1667, 0.1685], ["Si", 0.8333, 0.5, 0.1685], ["Si", 0.0, 0.8333, 0.1685], ["Si", 0.0, 0.3333, 0.1685], ["C", 1.0, 0.5, 0.1824], ["C", 0.1667, 0.8333, 0.1824], ["C", 0.0, 0.0, 0.1824], ["C", 0.1667, 0.3333, 0.1824], ["C", 0.3333, 0.6667, 0.1824], ["C", 0.3333, 0.1667, 0.1824], ["C", 0.5, 0.5, 0.1824], ["C", 0.6667, 0.8333, 0.1824], ["C", 0.5, 1.0, 0.1824], ["C", 0.6667, 0.3333, 0.1824], ["C", 0.8333, 0.6667, 0.1824], ["C", 0.8333, 0.1667, 0.1824], ["Si", 1.0, 0.5, 0.2247], ["Si", 0.1667, 0.8333, 0.2247], ["Si", 0.0, 0.0, 0.2247], ["Si", 0.1667, 0.3333, 0.2247], ["Si", 0.3333, 0.6667, 0.2247], ["Si", 0.3333, 0.1667, 0.2247], ["Si", 0.5, 0.5, 0.2247], ["Si", 0.6667, 0.8333, 0.2247], ["Si", 0.5, 1.0, 0.2247], ["Si", 0.6667, 0.3333, 0.2247], ["Si", 0.8333, 0.6667, 0.2247], ["Si", 0.8333, 0.1667, 0.2247], ["C", 0.1667, 0.6667, 0.2387], ["C", 0.3333, 0.0, 0.2387], ["C", 0.1667, 0.1667, 0.2387], ["C", 0.3333, 0.5, 0.2387], ["C", 0.5, 0.8333, 0.2387], ["C", 0.5, 0.3333, 0.2387], ["C", 0.6667, 0.6667, 0.2387], ["C", 0.8333, 0.0, 0.2387], ["C", 0.6667, 0.1667, 0.2387], ["C", 0.8333, 0.5, 0.2387], ["C", 0.0, 0.8333, 0.2387], ["C", 0.0, 0.3333, 0.2387], ["H", 0.1667, 0.6667, 0.2626], ["H", 0.3333, 0.0, 0.2626], ["H", 0.1667, 0.1667, 0.2626], ["H", 0.3333, 0.5, 0.2626], ["H", 0.5, 0.8333, 0.2626], ["H", 0.5, 0.3333, 0.2626], ["H", 0.6667, 0.6667, 0.2626], ["H", 0.8333, 0.0, 0.2626], ["H", 0.6667, 0.1667, 0.2626], ["H", 0.8333, 0.5, 0.2626], ["H", 0.0, 0.8333, 0.2626], ["H", 0.0, 0.3333, 0.2626], ["O", 0.7376, 0.3741, 0.7977], ["O", 0.6523, 0.055, 0.6966], ["B", 0.3476, 0.7931, 0.7757], ["O", 0.9846, 0.7837, 0.8642], ["Ti", 0.906, 0.1363, 0.9273], ["O", 0.4014, 0.8037, 0.7117], ["O", 0.5598, 0.9837, 0.841], ["B", 0.9508, 0.0351, 0.8758], ["O", 0.6506, 0.3237, 0.6459], ["O", 0.7101, 0.1829, 0.7427], ["Ti", 0.6345, 0.3998, 0.8825], ["N", 0.615, 0.3533, 0.7497], ["O", 0.9232, 0.9898, 0.9047], ["O", 0.8183, 0.374, 0.6949], ["Ti", 0.3553, 0.9204, 0.8421], ["O", 0.8913, 0.2216, 0.8216], ["O", 0.0897, 0.1161, 0.8633], ["O", 0.3527, 0.1871, 0.7492], ["N", 0.8112, 0.1757, 0.8948], ["B", 0.4784, 0.2932, 0.73], ["B", 0.2565, 0.7278, 0.7222], ["O", 0.5205, 0.1676, 0.9215], ["O", 0.1943, 0.7623, 0.8578], ["Ti", 0.9486, 0.3725, 0.8954], ["Ti", 0.0127, 0.4841, 0.6873], ["O", 0.4355, 0.3787, 0.7138], ["B", 0.6314, 0.2933, 0.8197], ["O", 0.5861, 0.4628, 0.9202], ["O", 0.5321, 0.2082, 0.7112], ["Ti", 0.7882, 0.8175, 0.6755], ["O", 0.3384, 0.4155, 0.9216], ["O", 0.8197, 0.6619, 0.9658], ["O", 0.1866, 0.0304, 0.9103], ["O", 0.9338, 0.681, 0.7668], ["B", 0.6785, 0.4286, 0.7755], ["O", 0.9596, 0.504, 0.9622], ["O", 0.1418, 0.8532, 0.9618], ["B", 0.7057, 0.0751, 0.7253], ["O", 0.1625, 0.8609, 0.65], ["N", 0.7442, 0.9758, 0.7381], ["Ti", 0.2225, 0.3487, 0.6864], ["O", 0.8018, 0.66, 0.6449], ["O", 0.6531, 0.8397, 0.9633], ["O", 0.1416, 0.6584, 0.7036], ["B", 0.4712, 0.4583, 0.9352], ["O", 0.5357, 0.5055, 0.6468], ["B", 0.8733, 0.6963, 0.8833], ["O", 0.187, 0.3407, 0.9644], ["O", 0.3693, 0.707, 0.6485], ["Ti", 0.5629, 0.7952, 0.7372], ["O", 0.8202, 0.1914, 0.6477], ["Ti", 0.286, 0.1186, 0.8734], ["Ti", 0.5043, 0.8502, 0.6728], ["B", 0.4713, 0.0404, 0.905], ["O", 0.2607, 0.0275, 0.8323], ["O", 0.6205, 0.8015, 0.6954], ["O", 0.188, 0.3517, 0.6471], ["Ti", 0.3013, 0.1407, 0.7957], ["O", 0.6886, 0.5566, 0.7835], ["O", 0.5, 0.9953, 0.9671], ["B", 0.8773, 0.9784, 0.7312], ["O", 0.225, 0.9791, 0.715], ["N", 0.3951, 0.0282, 0.8784], ["O", 0.3168, 0.1493, 0.6494], ["Ti", 0.0455, 0.9028, 0.9329], ["N", 0.0696, 0.3214, 0.9181], ["O", 0.4996, 0.9306, 0.9118], ["O", 0.4933, 0.5021, 0.9643], ["O", 0.9034, 0.7181, 0.9132], ["B", 0.2032, 0.3649, 0.9344], ["O", 0.4411, 0.3025, 0.8722], ["B", 0.2537, 0.0396, 0.7425], ["O", 0.902, 0.9209, 0.7063], ["Ti", 0.4991, 0.849, 0.9475], ["O", 0.6691, 0.8448, 0.6455], ["O", 0.9918, 0.6383, 0.8251], ["O", 0.488, 0.8369, 0.7707], ["O", 0.3603, 0.534, 0.7004], ["O", 0.3439, 0.686, 0.9632], ["B", 0.6338, 0.2479, 0.7343], ["O", 0.5187, 0.0058, 0.648], ["B", 0.5179, 0.2182, 0.95], ["O", 0.0108, 0.5096, 0.6475], ["B", 0.9151, 0.9369, 0.7773], ["N", 0.699, 0.2962, 0.8481], ["O", 0.029, 0.4831, 0.7892], ["B", 0.6677, 0.5742, 0.6604], ["N", 0.2349, 0.7245, 0.7537], ["Ti", 0.0159, 0.1405, 0.8251], ["O", 0.0165, 0.442, 0.8586], ["O", 0.8102, 0.4307, 0.906], ["B", 0.4509, 0.5136, 0.7184], ["B", 0.8081, 0.679, 0.7744], ["O", 0.9581, 0.9758, 0.8058], ["O", 0.5293, 0.6103, 0.7405], ["Ti", 0.6963, 0.221, 0.6722], ["Ti", 0.9213, 0.4242, 0.823], ["O", 0.695, 0.6205, 0.6887], ["O", 0.4934, 0.2362, 0.8099], ["N", 0.6535, 0.3301, 0.9632], ["O", 0.9937, 0.0036, 0.9615], ["Ti", 0.1771, 0.0178, 0.6757], ["O", 0.8324, 0.1592, 0.9628], ["O", 0.0699, 0.3624, 0.7002], ["O", 0.2041, 0.9747, 0.7705], ["O", 0.9789, 0.9676, 0.6501], ["O", 0.1585, 0.1606, 0.6934], ["Ti", 0.0876, 0.6749, 0.783], ["Ti", 0.7998, 0.5054, 0.9438], ["O", 0.9801, 0.0274, 0.7539], ["O", 0.2, 0.2268, 0.8072], ["O", 0.3844, 0.1766, 0.9634], ["O", 0.7968, 0.8008, 0.773], ["Ti", 0.7354, 0.1233, 0.8527], ["B", 0.0588, 0.7284, 0.849], ["O", 0.7438, 0.5891, 0.8714], ["O", 0.8473, 0.0157, 0.8552], ["O", 0.2924, 0.8026, 0.8032]]}, "structure_after_r2scan": {"lattice_angstrom": [[9.228, 5.328, 0.0], [-9.228, 5.328, 0.0], [0.0, 0.0, 44.826]], "sites_fractional": [["Si", 0.0024, 0.5024, 0.6115], ["Si", 0.1659, 0.8368, 0.6137], ["Si", 0.9955, 0.9953, 0.6131], ["Si", 0.1687, 0.3353, 0.6112], ["Si", 0.3387, 0.6722, 0.6121], ["Si", 0.3301, 0.1636, 0.6125], ["Si", 0.5045, 0.5005, 0.6104], ["Si", 0.6678, 0.8371, 0.6088], ["Si", 0.5019, 0.0012, 0.6114], ["Si", 0.6616, 0.3293, 0.6102], ["Si", 0.8306, 0.6661, 0.6083], ["Si", 0.8319, 0.1724, 0.6121], ["C", 0.1694, 0.6707, 0.5989], ["C", 0.3338, 1.0, 0.5982], ["C", 0.1637, 0.1642, 0.5986], ["C", 0.337, 0.5032, 0.5982], ["C", 0.5011, 0.8359, 0.5964], ["C", 0.4959, 0.3307, 0.5972], ["C", 0.6659, 0.6687, 0.5955], ["C", 0.8355, 0.0051, 0.598], ["C", 0.6656, 0.1665, 0.5964], ["C", 0.8321, 0.4984, 0.5975], ["C", 0.9992, 0.8326, 0.5974], ["C", 0.0015, 0.3353, 0.5977], ["Si", 0.1675, 0.668, 0.556], ["Si", 0.3334, 0.9998, 0.5558], ["Si", 0.1657, 0.1656, 0.5559], ["Si", 0.3342, 0.5009, 0.5556], ["Si", 0.4998, 0.8338, 0.5548], ["Si", 0.4984, 0.332, 0.5552], ["Si", 0.666, 0.6669, 0.5543], ["Si", 0.8345, 0.0017, 0.5555], ["Si", 0.6662, 0.1662, 0.5549], ["Si", 0.8332, 0.4993, 0.5551], ["Si", 0.0004, 0.8335, 0.5553], ["Si", 1.0, 0.3333, 0.5555], ["C", 0.1667, 0.5, 0.5413], ["C", 0.3333, 0.8333, 0.5413], ["C", 0.1667, 1.0, 0.5413], ["C", 0.3333, 0.3333, 0.5413], ["C", 0.5, 0.6667, 0.5413], ["C", 0.5, 0.1667, 0.5413], ["C", 0.6667, 0.5, 0.5413], ["C", 0.8333, 0.8333, 0.5413], ["C", 0.6667, 1.0, 0.5413], ["C", 0.8333, 0.3333, 0.5413], ["C", 0.0, 0.6667, 0.5413], ["C", 0.0, 0.1667, 0.5413], ["Si", 0.1667, 0.5, 0.499], ["Si", 0.3333, 0.8333, 0.499], ["Si", 0.1667, 1.0, 0.499], ["Si", 0.3333, 0.3333, 0.499], ["Si", 0.5, 0.6667, 0.499], ["Si", 0.5, 0.1667, 0.499], ["Si", 0.6667, 0.5, 0.499], ["Si", 0.8333, 0.8333, 0.499], ["Si", 0.6667, 1.0, 0.499], ["Si", 0.8333, 0.3333, 0.499], ["Si", 0.0, 0.6667, 0.499], ["Si", 0.0, 0.1667, 0.499], ["C", 0.1667, 0.6667, 0.4849], ["C", 0.3333, 0.0, 0.4849], ["C", 0.1667, 0.1667, 0.4849], ["C", 0.3333, 0.5, 0.4849], ["C", 0.5, 0.8333, 0.4849], ["C", 0.5, 0.3333, 0.4849], ["C", 0.6667, 0.6667, 0.4849], ["C", 0.8333, 0.0, 0.4849], ["C", 0.6667, 0.1667, 0.4849], ["C", 0.8333, 0.5, 0.4849], ["C", 0.0, 0.8333, 0.4849], ["C", 0.0, 0.3333, 0.4849], ["Si", 0.1667, 0.6667, 0.4428], ["Si", 0.3333, 0.0, 0.4428], ["Si", 0.1667, 0.1667, 0.4428], ["Si", 0.3333, 0.5, 0.4428], ["Si", 0.5, 0.8333, 0.4428], ["Si", 0.5, 0.3333, 0.4428], ["Si", 0.6667, 0.6667, 0.4428], ["Si", 0.8333, 0.0, 0.4428], ["Si", 0.6667, 0.1667, 0.4428], ["Si", 0.8333, 0.5, 0.4428], ["Si", 0.0, 0.8333, 0.4428], ["Si", 0.0, 0.3333, 0.4428], ["C", 1.0, 0.5, 0.4289], ["C", 0.1667, 0.8333, 0.4289], ["C", 0.0, 0.0, 0.4289], ["C", 0.1667, 0.3333, 0.4289], ["C", 0.3333, 0.6667, 0.4289], ["C", 0.3333, 0.1667, 0.4289], ["C", 0.5, 0.5, 0.4289], ["C", 0.6667, 0.8333, 0.4289], ["C", 0.5, 1.0, 0.4289], ["C", 0.6667, 0.3333, 0.4289], ["C", 0.8333, 0.6667, 0.4289], ["C", 0.8333, 0.1667, 0.4289], ["Si", 1.0, 0.5, 0.3867], ["Si", 0.1667, 0.8333, 0.3867], ["Si", 0.0, 0.0, 0.3867], ["Si", 0.1667, 0.3333, 0.3867], ["Si", 0.3333, 0.6667, 0.3867], ["Si", 0.3333, 0.1667, 0.3867], ["Si", 0.5, 0.5, 0.3867], ["Si", 0.6667, 0.8333, 0.3867], ["Si", 0.5, 1.0, 0.3867], ["Si", 0.6667, 0.3333, 0.3867], ["Si", 0.8333, 0.6667, 0.3867], ["Si", 0.8333, 0.1667, 0.3867], ["C", 0.1667, 0.6667, 0.3726], ["C", 0.3333, 0.0, 0.3726], ["C", 0.1667, 0.1667, 0.3726], ["C", 0.3333, 0.5, 0.3726], ["C", 0.5, 0.8333, 0.3726], ["C", 0.5, 0.3333, 0.3726], ["C", 0.6667, 0.6667, 0.3726], ["C", 0.8333, 0.0, 0.3726], ["C", 0.6667, 0.1667, 0.3726], ["C", 0.8333, 0.5, 0.3726], ["C", 0.0, 0.8333, 0.3726], ["C", 0.0, 0.3333, 0.3726], ["H", 0.1667, 0.6667, 0.3487], ["H", 0.3333, 0.0, 0.3487], ["H", 0.1667, 0.1667, 0.3487], ["H", 0.3333, 0.5, 0.3487], ["H", 0.5, 0.8333, 0.3487], ["H", 0.5, 0.3333, 0.3487], ["H", 0.6667, 0.6667, 0.3487], ["H", 0.8333, 0.0, 0.3487], ["H", 0.6667, 0.1667, 0.3487], ["H", 0.8333, 0.5, 0.3487], ["H", 0.0, 0.8333, 0.3487], ["H", 0.0, 0.3333, 0.3487], ["Si", 0.9949, 0.4975, 0.9993], ["Si", 0.1617, 0.8327, 0.9988], ["Si", 0.9994, 0.9979, 0.9984], ["Si", 0.1696, 0.334, 0.0005], ["Si", 0.3312, 0.6651, 0.0003], ["Si", 0.343, 0.1671, 0.999], ["Si", 0.4983, 0.4983, 0.9998], ["Si", 0.6679, 0.8329, 0.0005], ["Si", 0.4998, 0.9985, 0.0033], ["Si", 0.665, 0.3309, 0.0012], ["Si", 0.8309, 0.6643, 0.001], ["Si", 0.8334, 0.1632, 0.9993], ["C", 0.1636, 0.6656, 0.0125], ["C", 0.3308, 0.9972, 0.0141], ["C", 0.17, 0.1645, 0.0118], ["C", 0.3336, 0.5005, 0.0143], ["C", 0.4997, 0.8307, 0.0149], ["C", 0.5, 0.334, 0.0147], ["C", 0.6645, 0.6652, 0.0138], ["C", 0.835, 0.9987, 0.0138], ["C", 0.6685, 0.1656, 0.0146], ["C", 0.8315, 0.4979, 0.0148], ["C", 0.9978, 0.8329, 0.0139], ["C", 0.0002, 0.3325, 0.0129], ["Si", 0.1657, 0.6664, 0.0556], ["Si", 0.332, 0.9994, 0.0562], ["Si", 0.1675, 0.1657, 0.0553], ["Si", 0.3336, 0.5004, 0.0562], ["Si", 0.5, 0.8324, 0.0567], ["Si", 0.4997, 0.3335, 0.0563], ["Si", 0.666, 0.6663, 0.0561], ["Si", 0.8338, 0.9996, 0.056], ["Si", 0.6677, 0.1668, 0.0565], ["Si", 0.8329, 0.4994, 0.0564], ["Si", 0.9996, 0.8336, 0.0559], ["Si", 0.9997, 0.3333, 0.0557], ["C", 0.1667, 0.5, 0.0701], ["C", 0.3333, 0.8333, 0.0701], ["C", 0.1667, 1.0, 0.0701], ["C", 0.3333, 0.3333, 0.0701], ["C", 0.5, 0.6667, 0.0701], ["C", 0.5, 0.1667, 0.0701], ["C", 0.6667, 0.5, 0.0701], ["C", 0.8333, 0.8333, 0.0701], ["C", 0.6667, 1.0, 0.0701], ["C", 0.8333, 0.3333, 0.0701], ["C", 0.0, 0.6667, 0.0701], ["C", 0.0, 0.1667, 0.0701], ["Si", 0.1667, 0.5, 0.1123], ["Si", 0.3333, 0.8333, 0.1123], ["Si", 0.1667, 1.0, 0.1123], ["Si", 0.3333, 0.3333, 0.1123], ["Si", 0.5, 0.6667, 0.1123], ["Si", 0.5, 0.1667, 0.1123], ["Si", 0.6667, 0.5, 0.1123], ["Si", 0.8333, 0.8333, 0.1123], ["Si", 0.6667, 1.0, 0.1123], ["Si", 0.8333, 0.3333, 0.1123], ["Si", 0.0, 0.6667, 0.1123], ["Si", 0.0, 0.1667, 0.1123], ["C", 0.1667, 0.6667, 0.1264], ["C", 0.3333, 0.0, 0.1264], ["C", 0.1667, 0.1667, 0.1264], ["C", 0.3333, 0.5, 0.1264], ["C", 0.5, 0.8333, 0.1264], ["C", 0.5, 0.3333, 0.1264], ["C", 0.6667, 0.6667, 0.1264], ["C", 0.8333, 0.0, 0.1264], ["C", 0.6667, 0.1667, 0.1264], ["C", 0.8333, 0.5, 0.1264], ["C", 0.0, 0.8333, 0.1264], ["C", 0.0, 0.3333, 0.1264], ["Si", 0.1667, 0.6667, 0.1685], ["Si", 0.3333, 0.0, 0.1685], ["Si", 0.1667, 0.1667, 0.1685], ["Si", 0.3333, 0.5, 0.1685], ["Si", 0.5, 0.8333, 0.1685], ["Si", 0.5, 0.3333, 0.1685], ["Si", 0.6667, 0.6667, 0.1685], ["Si", 0.8333, 0.0, 0.1685], ["Si", 0.6667, 0.1667, 0.1685], ["Si", 0.8333, 0.5, 0.1685], ["Si", 0.0, 0.8333, 0.1685], ["Si", 0.0, 0.3333, 0.1685], ["C", 1.0, 0.5, 0.1824], ["C", 0.1667, 0.8333, 0.1824], ["C", 0.0, 0.0, 0.1824], ["C", 0.1667, 0.3333, 0.1824], ["C", 0.3333, 0.6667, 0.1824], ["C", 0.3333, 0.1667, 0.1824], ["C", 0.5, 0.5, 0.1824], ["C", 0.6667, 0.8333, 0.1824], ["C", 0.5, 1.0, 0.1824], ["C", 0.6667, 0.3333, 0.1824], ["C", 0.8333, 0.6667, 0.1824], ["C", 0.8333, 0.1667, 0.1824], ["Si", 1.0, 0.5, 0.2247], ["Si", 0.1667, 0.8333, 0.2247], ["Si", 0.0, 0.0, 0.2247], ["Si", 0.1667, 0.3333, 0.2247], ["Si", 0.3333, 0.6667, 0.2247], ["Si", 0.3333, 0.1667, 0.2247], ["Si", 0.5, 0.5, 0.2247], ["Si", 0.6667, 0.8333, 0.2247], ["Si", 0.5, 1.0, 0.2247], ["Si", 0.6667, 0.3333, 0.2247], ["Si", 0.8333, 0.6667, 0.2247], ["Si", 0.8333, 0.1667, 0.2247], ["C", 0.1667, 0.6667, 0.2387], ["C", 0.3333, 0.0, 0.2387], ["C", 0.1667, 0.1667, 0.2387], ["C", 0.3333, 0.5, 0.2387], ["C", 0.5, 0.8333, 0.2387], ["C", 0.5, 0.3333, 0.2387], ["C", 0.6667, 0.6667, 0.2387], ["C", 0.8333, 0.0, 0.2387], ["C", 0.6667, 0.1667, 0.2387], ["C", 0.8333, 0.5, 0.2387], ["C", 0.0, 0.8333, 0.2387], ["C", 0.0, 0.3333, 0.2387], ["H", 0.1667, 0.6667, 0.2626], ["H", 0.3333, 0.0, 0.2626], ["H", 0.1667, 0.1667, 0.2626], ["H", 0.3333, 0.5, 0.2626], ["H", 0.5, 0.8333, 0.2626], ["H", 0.5, 0.3333, 0.2626], ["H", 0.6667, 0.6667, 0.2626], ["H", 0.8333, 0.0, 0.2626], ["H", 0.6667, 0.1667, 0.2626], ["H", 0.8333, 0.5, 0.2626], ["H", 0.0, 0.8333, 0.2626], ["H", 0.0, 0.3333, 0.2626], ["O", 0.7471, 0.3448, 0.8015], ["O", 0.6646, 0.0424, 0.6964], ["B", 0.3563, 0.7754, 0.7749], ["O", 0.9974, 0.7298, 0.8648], ["Ti", 0.9054, 0.0926, 0.9306], ["O", 0.3999, 0.79, 0.7105], ["O", 0.558, 0.9259, 0.843], ["B", 0.9483, 0.9849, 0.8767], ["O", 0.6451, 0.3141, 0.6464], ["O", 0.7397, 0.1746, 0.7417], ["Ti", 0.6255, 0.3619, 0.8864], ["N", 0.6289, 0.3264, 0.7538], ["O", 0.9221, 0.9438, 0.906], ["O", 0.8122, 0.375, 0.6947], ["Ti", 0.364, 0.8805, 0.8424], ["O", 0.8958, 0.1709, 0.8238], ["O", 0.0871, 0.0673, 0.8643], ["O", 0.3662, 0.1698, 0.7508], ["N", 0.8067, 0.1231, 0.8965], ["B", 0.4985, 0.2803, 0.7334], ["B", 0.2583, 0.7068, 0.7222], ["O", 0.5217, 0.1571, 0.9204], ["O", 0.2124, 0.7187, 0.8585], ["Ti", 0.9332, 0.3209, 0.8969], ["Ti", 0.0052, 0.483, 0.6873], ["O", 0.468, 0.3739, 0.7182], ["B", 0.6375, 0.2463, 0.8215], ["O", 0.5787, 0.4427, 0.9194], ["O", 0.5492, 0.1935, 0.7135], ["Ti", 0.788, 0.8093, 0.6752], ["O", 0.3314, 0.3873, 0.9218], ["O", 0.8274, 0.6558, 0.9648], ["O", 0.1844, 0.9863, 0.9094], ["O", 0.9477, 0.6168, 0.7673], ["B", 0.694, 0.4027, 0.7793], ["O", 0.9676, 0.4938, 0.9628], ["O", 0.1432, 0.8393, 0.9624], ["B", 0.7211, 0.0601, 0.7246], ["O", 0.1621, 0.8591, 0.6498], ["N", 0.7498, 0.9537, 0.7379], ["Ti", 0.2037, 0.3382, 0.6867], ["O", 0.8028, 0.6579, 0.6451], ["O", 0.6595, 0.8388, 0.9634], ["O", 0.1395, 0.6531, 0.7045], ["B", 0.4661, 0.4402, 0.9351], ["O", 0.5371, 0.5034, 0.6468], ["B", 0.8816, 0.6475, 0.8831], ["O", 0.1881, 0.3435, 0.9649], ["O", 0.3689, 0.6999, 0.6485], ["Ti", 0.5604, 0.7843, 0.7363], ["O", 0.8175, 0.1901, 0.6481], ["Ti", 0.2869, 0.0809, 0.8721], ["Ti", 0.5071, 0.8428, 0.6722], ["B", 0.4779, 0.0253, 0.9049], ["O", 0.2605, 0.9839, 0.8327], ["O", 0.6169, 0.7847, 0.6948], ["O", 0.1834, 0.3486, 0.647], ["Ti", 0.3088, 0.1038, 0.7962], ["O", 0.7113, 0.5363, 0.7856], ["O", 0.5014, 0.9947, 0.9668], ["B", 0.8846, 0.9602, 0.7316], ["O", 0.2318, 0.9767, 0.7135], ["N", 0.403, 0.001, 0.8777], ["O", 0.3138, 0.1478, 0.6492], ["Ti", 0.0414, 0.873, 0.9326], ["N", 0.0613, 0.2753, 0.919], ["O", 0.5088, 0.9195, 0.9131], ["O", 0.4937, 0.496, 0.9634], ["O", 0.9094, 0.6753, 0.9132], ["B", 0.1978, 0.3396, 0.935], ["O", 0.4411, 0.2679, 0.8713], ["B", 0.2636, 0.0279, 0.7416], ["O", 0.9083, 0.9066, 0.7058], ["Ti", 0.5007, 0.843, 0.9492], ["O", 0.6703, 0.8429, 0.6455], ["O", 0.0106, 0.5882, 0.8258], ["O", 0.498, 0.8532, 0.7688], ["O", 0.3563, 0.501, 0.7038], ["O", 0.3424, 0.68, 0.9635], ["B", 0.6518, 0.2299, 0.7363], ["O", 0.5174, 0.0003, 0.6484], ["B", 0.5205, 0.2085, 0.9497], ["O", 0.0094, 0.5095, 0.6476], ["B", 0.9401, 0.9052, 0.7746], ["N", 0.7033, 0.2373, 0.849], ["O", 0.0357, 0.4205, 0.7912], ["B", 0.6683, 0.5673, 0.6605], ["N", 0.2463, 0.6833, 0.7538], ["Ti", 0.0167, 0.0881, 0.8254], ["O", 0.0132, 0.3964, 0.8615], ["O", 0.8042, 0.3896, 0.9086], ["B", 0.4571, 0.4943, 0.7217], ["B", 0.8352, 0.6413, 0.773], ["O", 0.9641, 0.9281, 0.8044], ["O", 0.5308, 0.6034, 0.7425], ["Ti", 0.6917, 0.2148, 0.6735], ["Ti", 0.924, 0.3694, 0.825], ["O", 0.6975, 0.6122, 0.689], ["O", 0.5003, 0.1864, 0.8111], ["N", 0.6554, 0.3213, 0.9628], ["O", 0.994, 0.9936, 0.9608], ["Ti", 0.1764, 0.0139, 0.6748], ["O", 0.8371, 0.1489, 0.9631], ["O", 0.0529, 0.3545, 0.7002], ["O", 0.2091, 0.9525, 0.7688], ["O", 0.9812, 0.9686, 0.6499], ["O", 0.1583, 0.1584, 0.6944], ["Ti", 0.0982, 0.6103, 0.7839], ["Ti", 0.8132, 0.4936, 0.9441], ["O", 0.989, 0.0137, 0.754], ["O", 0.2038, 0.1842, 0.8094], ["O", 0.3868, 0.1712, 0.9628], ["O", 0.846, 0.7688, 0.7651], ["Ti", 0.7335, 0.0699, 0.8547], ["B", 0.0745, 0.6779, 0.8497], ["O", 0.7508, 0.5425, 0.8717], ["O", 0.8451, 0.9592, 0.8559], ["O", 0.2945, 0.7695, 0.8028]]}, "definitions": "The barrier for holes is the channel's valence edge less the insulator's, and that for electrons is the insulator's conduction edge less the channel's. By our own rule, the glass's valence edge passes over one filled level for every 20 anions, which in oxides usually puts it 0.2 to 0.7 eV under the highest, and with nitrogen can put it further. Its conduction edge passes over up to as many empty levels that are spread over fewer than ten atoms.", "run_times": ["r²SCAN and HSE06 on the channel's crystal (8 atoms): 8 s on 16 vCPUs (Intel Xeon).", "melt, quench and vibrations of the glass with PET-MAD, 6 runs (117 atoms): 2,244 to 2,780 s each on 4 vCPUs (AMD EPYC).", "r²SCAN relaxation of the glass in the DFT code, 6 runs (117 atoms): 202 to 978 s each on 16 vCPUs (AMD EPYC, Intel Xeon).", "levels of the glass in the DFT code, once with HSE06 and twice with dielectric-dependent PBE0, 6 runs (117 atoms): 269 to 354 s each on 16 vCPUs (AMD EPYC).", "melt and quench of the insulator on the channel with PET-MAD, 10 runs (286 atoms): 1,189 to 1,949 s each on 16 vCPUs (AMD EPYC).", "r²SCAN relaxation of the stack in the DFT code, 10 runs (382 atoms): 259 to 404 s each on 16 vCPUs (AMD EPYC, Intel Xeon)."]}